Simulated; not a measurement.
{"formula": "SrMnBi2", "space_group": "I4/mmm", "property": "dilute substitutional solute", "of": {"solute": "Si"}, "method": {"name": "r²SCAN+rVV10 supercell, relaxed in a fixed cell and corrected for its strain", "program": "dft", "known_error": "In pure non-magnetic metals, plain r²SCAN missed 22 measured heats of solution by 0.13 eV on average and up to 0.5, 32 changes of volume by 0.6 Å³ and up to 3.8, with transition metals' the worst, and 18 bindings with a vacancy by 0.07 eV and up to 0.2, and all three heats at saturation were 0.3 to 0.7 eV too high; no compound was checked; no magnet was checked in this functional."}, "notes": ["One atom of Si took the place of one of Bi or Mn or Sr in an antiferromagnetic supercell of 48 atoms that repeats every 10.2 Å, and the atoms were relaxed in the fixed cell. Each of four unlike sites was calculated.", "An element's sites are numbered in the order in which the structure lists them.", "The values leave out spin–orbit coupling.", "The remaining notes are on the crystal's structure and ground state.", "A real form can lie above another if it is made at high pressure or temperature. DFT can also misrank two forms, as r²SCAN puts rutile above anatase, and hcp Co above bcc.", "r²SCAN+rVV10 can give a metal moments that are too large, or that the real one lacks, and can choose the wrong order."], "caution": "The crystal's structure or ground state is in some doubt; see the notes after the results.", "values": {"replaces": "Bi", "site": ["Bi", "4e", 0, 0, 0.3243], "heat_of_solution_from_its_element_eV": 0.35, "chemical_potential_of_the_replaced_atom_for_that_heat_from_its_element_eV": -0.29, "heat_of_solution_at_saturation_eV": 1.3, "change_of_volume_Å3_per_solute_atom": -13.0}, "structure": {"cell": {"a": 4.54, "c": 23.213}, "sites": [["Sr", "4e", 0, 0, 0.1147], ["Mn", "4d", 0, 0.5, 0.25], ["Bi", "4c", 0, 0.5, 0], ["Bi", "4e", 0, 0, 0.3243]], "relaxed_in": "r²SCAN+rVV10", "starting_structure": "a measured one from the Crystallography Open Database"}, "ground_state": {"method": "r²SCAN+rVV10", "program": "dft", "energy_above_hull_meV_per_atom": 12, "magnetic_order": "antiferromagnetic"}, "notes_on_the_results": {"notes": ["Its heat of solution on Bi2 is 0.35 eV, counted from Si (space group Fd-3m). That is for the growth of the host that favours the solute most, with a chemical potential, counted from the element at 0 K, of −0.29 eV for Bi, in equilibrium with elemental Mn and solid Sr₁₄MnBi₁₁ from the Materials Project. The heat would be 0.97 eV on Bi1, 1.83 eV on Mn and 1.96 eV on Sr, in the growth that favours each. So those differences needn't be site preferences. The Si prefers the site of Bi2 to that of Mn by 1.68 eV where the host is grown poorest in Bi, the site of Bi2 to that of Mn by 1.19 eV where it is poorest in Mn, and the site of Bi2 to that of Mn by 1.29 eV where it is poorest in Sr. At saturation the heat on Bi2 is 1.30 eV, with chemical potentials, counted from the elements at 0 K, of −0.83 eV for Si and −0.18 eV for Bi, in equilibrium with solid Sr₂Bi₃ from the Materials Project, solid Mn₅Si₃ from the Materials Project and solid Sr₁₄MnBi₁₁ from the Materials Project. The higher the heat at saturation, the less dissolves.", "With the Si on Bi2, relaxing moves the nearest atoms: 4 Mn by 0.18 Å inwards. The Si ends 0.22 Å off the site, and as nearest neighbours has 4 Mn at 2.54 Å. By the cell's stress and the host's bulk modulus, each atom of Si would shrink the crystal by 13.0 Å³, or 44% of a mean atom's volume. For the fixed cell's strain, 0.01 eV has been taken off its energy there. The solute is set against the supercell relaxed without it, which lies 0.03 eV under the undistorted crystal. The Si has next to no moment.", "On Bi1 the Si would change the volume by −10.8 Å³, has a moment of 0.17 μB, and has 4 Bi at 2.80 to 3.30 Å and 4 Sr at 3.45 to 3.51 Å. On Mn it would change the volume by +0.5 Å³, has next to no moment, and has 4 Mn at 2.60 to 3.56 Å and 4 Bi at 2.94 Å. On Sr it would change the volume by −3.2 Å³, ends 0.81 Å off the site, has next to no moment, and has 4 Bi at 2.94 Å.", "No site between the atoms was calculated. Each cell was relaxed again after the Si had been pushed 0.3 Å off its place, so that no symmetry could hold it. That lowered the cell's energy by 0.06 eV for the lone Si on Bi2, 0.14 eV for the lone Si on Bi1 and 0.08 eV for the lone Si on Mn, and the results above are for those forms. A lower form may still have been missed. Zero-point motion and the entropy of vibrations are left out.", "The remaining notes are on the crystal's structure and ground state.", "The crystal lies 12 meV per atom above another structure of this formula, one from the Materials Project in space group I4/mmm too but with its atoms arranged differently."]}, "run_times": {"this_property": ["Choice of a supercell: 3 s on 16 vCPUs (AMD EPYC).", "r²SCAN+rVV10 single point, 13 runs (spin-polarised): from 44 s (8 atoms, 720 k-points) to 27 min (48 atoms, 120 k-points) on 16 vCPUs, summing to 2.4 h.", "r²SCAN+rVV10 relaxation in a fixed cell, 15 runs (48 atoms, 12 k-points, spin-polarised): from 72 s (5 steps) to 8.4 min (12 steps) on 16 vCPUs, summing to 46 min.", "Together these used 50 vCPU-hours.", "Its runs, timed or not, include those on the perfect crystal, but not any shared ones behind its elements' energies and its competing phases."]}}